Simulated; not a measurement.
{"formula": "Ba3Rh2Bi4", "space_group": "C2/m", "property": "band gap", "method": {"name": "HSE06, without phonons or spin–orbit coupling, but for the values that name the coupling", "program": "dft", "known_error": "In our tests HSE06 closed several narrow gaps, of up to 0.3 eV, and an optical one of 0.75 eV. A zero can also be false where the real crystal has a lower symmetry."}, "structure": {"cell": {"a": 12.662, "b": 4.85, "c": 9.516, "beta": 105.25}, "sites": [["Ba", "2a", 0, 0, 0], ["Ba", "4i", 0.3865, 0, 0.312], ["Rh", "4i", 0.2937, 0, 0.6062], ["Bi", "4i", 0.1105, 0, 0.3874], ["Bi", "4i", 0.2875, 0, 0.9017]], "relaxed_in": "r²SCAN+rVV10", "starting_structure": "a calculated one from the Alexandria database"}, "values": {"band_gap_eV": 0.0, "band_gap_with_spin_orbit_eV": 0.0}, "ground_state": {"method": "r²SCAN+rVV10", "program": "dft", "energy_above_hull_meV_per_atom": 54, "band_gap_eV": 0.0, "band_gap_with_spin_orbit_eV": 0.0, "magnetic_order": "none"}, "notes_on_the_results": {"notes": ["When HSE06 is made self-consistent with spin–orbit coupling, there is still no gap."]}, "run_times": {"this_property": ["HSE06 single point with band energies (9 atoms, 60 k-points, bands at 10 k-points): 32 s on 16 vCPUs (AMD EPYC).", "r²SCAN+SOC single point with band energies (9 atoms, 98 k-points, with a search for the band edges over many further k-points): 22 s on 16 vCPUs (AMD EPYC).", "HSE06+SOC single point with band energies (9 atoms, 60 k-points, bands at 4 k-points): 2.9 min on 32 vCPUs (AMD EPYC).", "r²SCAN single point (9 atoms, 30 k-points): 9 s on 4 vCPUs (AMD EPYC).", "r²SCAN single point (9 atoms, 384 k-points): 15 s on 16 vCPUs (AMD EPYC).", "r²SCAN single point with band energies (9 atoms, 192 k-points, bands at 229 k-points): 13 s on 16 vCPUs (AMD EPYC).", "Together these used 1.9 vCPU-hours."]}}